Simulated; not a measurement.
{"what": "Modifying a surface, as before an etch: added HF, on bare rutile SnO₂(110)", "coverage": "9 HF molecules in the cell, which is 7.0 per nm², or 3/2 for each (1×1) cell of the unreconstructed face", "series": "The coverage changes, through 1, 2, 3, 4, 6 and 9 in the cell.", "method": "Plane-wave PAW DFT in our DFT code, with a smooth cutoff centred on 570 eV, a Γ-centred 2×2 mesh, a dipole correction, and Gaussian smearing of 0.02 eV, extrapolated to zero. Slabs and gases were relaxed in r²SCAN+rVV10. RPBE, rev-vdW-DF2 and HSE06 are single points on the r²SCAN+rVV10 structures and lattice, and of those only rev-vdW-DF2 has dispersion. The cell keeps the untreated lattice, so a modified layer can be strained. Energies have no zero-point, thermal or spin–orbit terms, and none is a barrier. Each slab's energy had a search for lower electronic states, spin-polarised ones included (a lighter one in HSE06). Each gas is the lowest of a few shapes, in each functional's own lowest spin, which needn't be the measured ground state.", "starting_surface": "Sn₄₈O₉₆, over 128.8 Å². The slab was cut from the bulk crystal, with 4 trilayers, of which the lowest 2 are held. Its back is bare and relaxed. Binding on this face changes with the number of layers. On the bare slab, split water is bound about 0.1 eV (6%) more weakly than with five or six.", "search": "Basin hopping with short anneals, on the learned potentials PET-MAD-XS and PET-MAD-S (1.6), which have no spin, tried 22,747 structures, with the added atoms on the surface, in its bonds and beneath it. The lowest structures with other added elements were also tried here, first on a learned potential. The surface's own atoms could move, but none was added or lost. A structure didn't count if a molecule had come off (but for a hydride that hydrogen bonds hold), if two like added atoms had bonded, if one lay among the held atoms, or if it stood over 6 Å above the starting top. DFT calculated 16 of them and relaxed 12, with PET-MAD-S choosing the optimiser's steps. The lowest in this cell needn't be the real surface's form, nor one that it can reach.", "known_errors": "This surface's values haven't been checked against measurements. On elemental metals, r²SCAN+rVV10 overbound 14 measured adatoms by a mean 12% of their bonds (0.41 eV), and RPBE erred by 5%. Against nine measured enthalpies of reactions among main-group gases, the bare electronic energies were off by a mean 2% (0.16 eV) in r²SCAN+rVV10, 8% in RPBE, 5% in rev-vdW-DF2 and 2% in HSE06. Against four of tungsten's fluorides, which also lack spin–orbit coupling, r²SCAN+rVV10 overbound by a mean 7% (0.9 eV). Removal energies haven't been checked against measurements, and aren't etch rates. They can jump by several eV between coverages, with how well the hole heals. Of about 1,600 whose remaining atoms another calculation also reached, a fifth were over 10% lower with the rest in its lowest known form. RPBE's removal energies can be far below the others'. In one test each on Si, TiN and HfO₂, relaxing the slabs in RPBE at its own volume raised them by 1, 5 and 19% (up to 0.65 eV), which closed under a fifth of that difference. A second search, twice as hard and from another seed, ended over 0.05 eV a cell above or below the first in 3 of 78 plain overlayers, and in 33 of 76 rebuilt layers. Those 33 differed by a median 3% of the mean reaction energy (0.04 eV), and four by over 10%. On the same structures and one k-point, VASP differed from our DFT code by a mean 0.7% in both 173 reaction energies (0.01 eV) and 100 removal energies (0.03 eV).", "lowest_structure_in_r²SCAN+rVV10": "The added atoms lie on the surface, and break none of its back bonds. Still whole: 3 of the 9 HF.", "reaction_energies_eV (negative is downhill)": [{"reaction": "HF(g) → HF(surface, split or whole)", "mean_from_the_starting_surface": {"r²SCAN+rVV10": -1.65, "RPBE": -0.98, "rev-vdW-DF2": -1.39, "HSE06": -1.38}, "methods_on_its_sign": "they agree", "mean_from_6_to_9_in_the_cell": {"r²SCAN+rVV10": -0.72, "RPBE": -0.31, "rev-vdW-DF2": -0.59, "HSE06": -0.57}}], "taking_off_an_atom": {"about": "The energy to take one atom of the surface into the gas, alone or with ligands from within 5 Å. PET-MAD-S ranked up to 12 unlike atoms that have enough within that reach, mostly with only their own and the nearest others, and DFT relaxed what the easiest of those left behind. That had no further search, so each value is an upper bound on its reaction's energy in this cell. A lone atom was taken from a modified site. Bonds and moves are net changes, since a like atom can drop into the hole. Only these products were tried.", "from_this_surface": [{"leaves_as": "SnF₄(g)", "its_unpaired_electrons_in_r²SCAN+rVV10": 0, "energy_eV": {"r²SCAN+rVV10": 5.16, "RPBE": 2.38, "rev-vdW-DF2": 4.18, "HSE06": 4.1}, "methods_on_the_sign": "they agree", "bonds_cut": {"Sn–O": 6, "F–H": 2, "Sn–F": 2}, "net_bonds_gained_by_the_rest": {"O–H": 2}, "its_ligands": "It had none of its 4 ligands, and took 4 from other atoms.", "atoms_tried": 10, "largest_move_of_the_rest_Å": 5.27}, {"leaves_as": "H₂O(g)", "its_unpaired_electrons_in_r²SCAN+rVV10": 0, "energy_eV": {"r²SCAN+rVV10": 0.95, "RPBE": 0.39, "rev-vdW-DF2": 0.86, "HSE06": 0.75}, "methods_on_the_sign": "they agree", "bonds_cut": {"Sn–O": 2, "F–H": 1}, "net_bonds_gained_by_the_rest": {"Sn–F": 2}, "its_ligands": "It had 1 of its 2 ligands, and took 1 from other atoms.", "atoms_tried": 12, "largest_move_of_the_rest_Å": 2.51}]}, "the_modified_layer": {"about": "All in r²SCAN+rVV10, as means over each group. For the surface's own atoms, two numbers are the values before and after the modification. Bonds are judged by distance. A back bond joins two of the starting surface's atoms, other than H and terminal groups, and counts as broken once it's 25% longer or another atom has gone into it. ICOHP (more negative for a stronger covalent bond, and not a bond energy) and the bond order ICOBI come from our DFT code's own, still provisional projection, and compare only between bonds of the same elements. Bader's charges are left out where their basins are in doubt. Löwdin's depend on the projection, and show only trends.", "added_atoms": [{"atoms": "6 F, bonded to 1 Sn", "height_over_those_Å": 1.94, "Bader_charge_e": -0.75, "Löwdin_charge_e": -0.53, "F–Sn": {"length_Å": 1.97, "ICOHP_eV": -5.12, "ICOBI": 0.48}}, {"atoms": "3 F, bonded to 1 H", "height_over_those_Å": 0.4, "Bader_charge_e": -0.77, "Löwdin_charge_e": -0.45, "F–H": {"length_Å": 0.973, "ICOHP_eV": -8.62, "ICOBI": 0.59}}, {"atoms": "6 H, bonded to 1 O", "height_over_those_Å": 0.64, "Bader_charge_e": 0.67, "Löwdin_charge_e": 0.42, "H–O": {"length_Å": 0.991, "ICOHP_eV": -9.09, "ICOBI": 0.71}}, {"atoms": "3 H, bonded to 1 F", "height_over_those_Å": -0.4, "Bader_charge_e": 0.76, "Löwdin_charge_e": 0.48, "H–F": {"length_Å": 0.973, "ICOHP_eV": -8.62, "ICOBI": 0.59}}], "lowest_and_highest_added_atom_over_the_starting_top_Å": [0.41, 1.83], "mean_distance_to_the_nearest_like_added_atom_Å": {"F": 2.64, "H": 2.37}, "the_surface's_atoms": [{"atoms": "6 O, bonded to 1 H of the added atoms", "rise_Å": -0.03, "Bader_charge_e": [-1.22, -1.27], "change_of_Löwdin_charge_e": 0.1, "back_bonds_an_atom": {"before": 2.0, "kept": 2.0}, "kept_back_bonds": {"to": "Sn", "length_Å": [1.978, 2.084], "ICOHP_eV": [-6.07, -4.37], "ICOBI": [0.688, 0.467]}}, {"atoms": "6 Sn, bonded to 1 F of the added atoms", "rise_Å": 0.14, "Bader_charge_e": [2.53, 2.65], "change_of_Löwdin_charge_e": 0.03, "back_bonds_an_atom": {"before": 5.0, "kept": 5.0}, "kept_back_bonds": {"to": "O", "length_Å": [2.035, 2.071], "ICOHP_eV": [-5.0, -4.61], "ICOBI": [0.572, 0.487]}}], "broken_back_bonds_in_the_cell": 0, "held_by_hydrogen_bonds_alone": {"HF": 3}}, "levels_eV": {"about": "The edges are the highest filled and lowest empty levels on the mesh, from the vacuum over the top face. The whole slab's are often states of its untreated back, so the upper half's take only levels with a third or more of their weight above about the starting slab's middle, and can jump by 1 eV or more as a level crosses that share. They are a thin slab's, which may be surface states, and aren't the bulk's ionisation energy or electron affinity.", "edges": {"r²SCAN+rVV10": {"before": {"whole_slab": [-7.85, -6.41], "upper_half": [-7.85, -6.41]}, "after": {"whole_slab": [-8.29, -6.76], "upper_half": [-8.82, -6.05]}}, "HSE06": {"before": {"whole_slab": [-8.66, -6.23], "upper_half": [-8.66, -6.23]}, "after": {"whole_slab": [-9.13, -6.61], "upper_half": [-9.75, -5.85]}}}, "rise_of_the_vacuum_level_over_the_held_atoms'_potential": {"r²SCAN+rVV10": 0.45, "RPBE": 0.55, "rev-vdW-DF2": 0.49, "HSE06": 0.48}}, "other_structures": {"others_that_r²SCAN+rVV10_relaxed_to_within_0.01_to_0.2_eV_a_cell": 5, "some_with_other_sites_or_bonds (which needn't be the next lowest)": [{"r²SCAN+rVV10_energy_above_this_one_eV_a_cell": 0.05, "added_atoms": "7 H bonded to 1 O; 6 F bonded to 1 Sn; 2 F bonded to 1 H; 2 H bonded to 1 F; 1 F bonded to 2 Sn. Broken bonds of the surface's own: 2."}]}, "structure": {"about": "Relaxed in r²SCAN+rVV10, in Cartesian Å, and without its 102 deepest atoms.", "cell": [[11.709, 0.0, 0.0], [4.018, 10.997, 0.0], [0.0, 0.0, 32.0]], "added": ["F 8.10 3.88 16.72", "F 2.69 0.13 16.66", "F 5.34 1.93 16.65", "H 8.79 3.33 16.29", "H 7.43 10.60 16.28", "H 6.07 1.43 16.27", "H 8.03 5.04 15.67", "H 5.40 3.21 15.67", "H 2.78 1.39 15.67", "F 7.17 0.93 15.45", "F 8.53 10.11 15.43", "F 9.78 2.77 15.43", "H 4.59 10.24 15.37", "F 5.67 8.62 15.36", "F 12.12 5.02 15.35", "F 3.00 6.86 15.33", "H 11.07 6.49 15.30", "H 13.69 8.32 15.29"], "others": ["O 10.56 7.22 14.86", "O 4.08 10.91 14.86", "O 5.19 3.73 14.85", "O 13.19 9.04 14.85", "O 2.57 1.89 14.84", "O 7.82 5.55 14.84", "O 2.73 4.46 13.56", "O 5.35 6.29 13.55", "Sn 3.91 2.78 13.54", "O 7.99 8.10 13.54", "Sn 6.53 4.61 13.54", "O 10.62 9.92 13.53", "O 11.83 2.61 13.53", "O 9.23 0.75 13.53", "Sn 9.15 6.42 13.52", "Sn 1.30 0.94 13.52", "Sn 14.42 10.08 13.50", "Sn 11.79 8.25 13.50", "O 7.70 2.92 13.48", "O 5.10 1.10 13.48", "Sn 7.16 0.92 13.46", "Sn 5.92 8.28 13.45", "Sn 8.56 10.09 13.45", "Sn 12.38 4.61 13.45", "Sn 9.77 2.75 13.45", "Sn 3.29 6.45 13.44", "O 6.51 10.29 13.38", "O 10.29 4.74 13.36", "O 3.86 8.44 13.26", "O 12.94 6.60 13.25", "O 5.21 3.71 12.25", "O 2.59 1.90 12.24", "O 7.81 5.55 12.24", "O 11.66 0.09 12.23", "O 10.41 7.40 12.23", "O 13.04 9.25 12.23", "O 7.17 0.91 11.40", "O 8.58 10.07 11.39", "O 9.79 2.72 11.39", "O 5.97 8.23 11.39", "O 12.41 4.55 11.38", "O 3.34 6.38 11.37"]}, "run_times": ["r²SCAN+rVV10 relaxation of the starting surface in our DFT code, with other functionals' single points (144 atoms): 1,096 s on 16 vCPUs (AMD EPYC).", "r²SCAN+rVV10 relaxations of a gas in our DFT code, with other functionals' single points, 3 runs (2 to 5 atoms): 247 to 1,851 s each on 8 vCPUs (AMD EPYC, Intel Xeon).", "relaxations with the treatment undone, on the learned potential PET-MAD-S (1.6): 63 s on 16 vCPUs (Intel Xeon).", "HSE06 single points in our DFT code, from r²SCAN+rVV10's states (144 atoms): 2,772 s on 32 vCPUs (AMD EPYC 9755).", "basin hopping on the learned potentials PET-MAD-XS and PET-MAD-S (1.6), 2 runs (162 atoms): 8,251 to 8,842 s each on 16 vCPUs (AMD EPYC).", "r²SCAN+rVV10 relaxations of a coverage's candidates in our DFT code, with other functionals' single points (162 atoms): 4,838 s on 16 vCPUs (AMD EPYC).", "relaxations with a learned potential, and not DFT (162 atoms): 3 s on one shared H100.", "r²SCAN+rVV10 relaxations of the surfaces that products leave behind, in our DFT code, with other functionals' single points (157 atoms): 5,399 s on 16 vCPUs (Intel Xeon).", "HSE06 single points in our DFT code, from r²SCAN+rVV10's states (162 atoms): 136 s on one H100."]}